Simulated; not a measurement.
{"formula": "AuGeBi", "space_group": "C2", "property": "optical response and colour of a metal", "method": {"name": "r²SCAN+rVV10", "program": "dft", "known_error": "In our tests on 21 metals, its reflectance near 633 nm missed the measured one by 4 percentage points in the median, but by 19 to 28 in copper, TiN and AuAl₂, and in an earlier test by 38 in VN."}, "notes": ["The spectrum is that of independent particles, without local fields or spin–orbit coupling. The free electrons' damping isn't calculated, but taken as 0.1 eV. The transitions between bands are smeared by 0.1 eV, and their lifetimes, which would smooth peaks and dips, are left out.", "A reflectance is a flat surface's at normal incidence, and the colour is that of its mirror reflection in daylight. They and ε are means over polarisations. The film is free-standing and has that mean ε, and the sunlight is AM1.5G. The sphere is far smaller than the wavelength, and a value for a range is a mean over photon energy.", "r²SCAN+rVV10 puts the filled d bands of Au too high, so any transitions from them begin too low, in a true metal by some tenths of an eV.", "The lowest plasmon is taken as the first energy at which ε₁ rises through zero with an ε₂ under 2, or under 5 if that zero is sharp. The strongest peak of energy loss can lie far higher. Over 8 eV ε₁ often grazes zero, so the plasmon can be many eV wide, and another zero could have counted. Its energy hasn't been tested against measurement."], "values": {"unscreened_plasma_energy_of_free_electrons_eV": 2.36, "least_unscreened_plasma_energy_over_polarisations_eV": 0.97, "polarisation_of_plasmon_and_onset": "in the direction in which the crystal conducts best", "lowest_plasmon_eV": 13.1, "interband_onset_eV": null, "reflectance_percent": {"450 nm": 63, "550 nm": 64, "633 nm": 63, "650 nm": 64}, "permittivity_at_633_nm": {"ε1": -2.1, "ε2": 37}, "interband_ε2": {"0.5 eV": 32, "0.75 eV": 26, "1 eV": 25, "1.25 eV": 33, "1.5 eV": 51, "2 eV": 35, "3 eV": 18, "5 eV": 6.6}, "plasmonic_quality_−ε1/ε2_at_633_nm": 0.06, "colour_CIELAB": {"L*": 84, "a*": -1, "b*": 0, "C*": 1}, "sunlight_absorbed_by_an_opaque_piece_percent": 39, "daylight_through_a_10_nm_film_percent": 13, "width_of_hyperbolic_range_eV": 0.0, "absorption_of_a_small_sphere_in_water_um2_per_um3": {"400 to 700 nm": 9.4, "700 to 1350 nm": 2.1}, "mean_interband_ε2_from_800_to_2500_nm": 33}, "structure": {"cell": {"a": 7.473, "b": 6.778, "c": 6.787, "beta": 116.32}, "sites": [["Au", "4c", 0.244, 0, 0.2762], ["Ge", "4c", 0.1843, 0.8408, 0.5725], ["Bi", "4c", 0.2246, 0.6224, 0.1031]], "relaxed_in": "r²SCAN+rVV10", "starting_structure": "a guess, made by putting other elements into another crystal's structure, and relaxing or resizing it with learned potentials"}, "ground_state": {"method": "r²SCAN+rVV10", "program": "dft", "energy_above_hull_meV_per_atom": 87, "magnetic_order": "none"}, "notes_on_the_results": {"notes": ["The free electrons' plasma energy is 2.36 eV (3.2 at 8° from c, 2.4 along b and 1.0 nearly perpendicular to the bc plane). The plasmon is given for light polarised in the direction in which the crystal conducts best. That polarisation's ε₁ first rises through zero at 0.34 eV, but with an ε₂ of 65 that is too damped to count as a plasmon. The lowest zero that is sharp, or has little loss, is the plasmon at 13.10 eV.", "Up to 8 eV, the mean ε₂ of the transitions between bands has local peaks of 32 at 0.5 eV and 51 at 1.5 eV. For light polarised in the direction in which the crystal conducts best, the ε₂ of the transitions between bands is already over 1 at 0.3 eV, the lowest energy that is looked at, so no onset is given. A clear window, in which it stays under 1 just above the plasmon, is looked for only where the plasmon lies under 5 eV.", "At 633 nm, by axis, ε is −15 + 39i at 11° from c, −4.3 + 47i along b and 13 + 24i at 15° from a. Depending on the polarisation, the reflectance runs from 51 to 71%, a contrast of 19 points by the unrounded values.", "The absorption of a small sphere of it in water has no strong, clear peak between 0.5 and 5 eV, but rises to 80 μm² per μm³ by 5 eV. The sphere's plasmon needs ε₁ near −3.5 and a small ε₂.", "From 1.55 eV to 2.88 eV, ε₁ is negative for one polarisation and positive for another. But to count as hyperbolic it has to be larger in size than ε₂ in both, and no such range is 0.05 eV wide. Within that stretch it comes nearest at 2.24 eV, where ε is −17 + 30i at 5° from c and 13 + 22i nearly perpendicular to the bc plane."]}, "run_times": {"this_property": ["r²SCAN+rVV10 single point with independent-particle optics (6 atoms, 484 k-points, 92 bands, k·p interpolation between the k-points): 41 s on 16 vCPUs (Intel Xeon)."]}}